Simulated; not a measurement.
{"formula": "BaRhSbO6", "space_group": "P312", "property": "magnetic ordering temperature, exchange couplings and magnons", "method": {"name": "r²SCAN fit to collinear orders' energies, with a classical Monte Carlo", "program": "The DFT code and UppASD 6.0.2", "known_error": "On insulators in our tests, it came within a quarter of the measured ordering temperature for 8 of 17, and was mostly too high."}, "notes": ["The couplings are from the energies of collinear orders, with the relaxed crystal held. 16 runs were made, in cells of up to 36 atoms. The k-meshes have 36 to 80 points.", "The magnons are from linear spin-wave theory without anisotropy.", "The Curie–Weiss temperature is much rougher than an ordering temperature, and can have the wrong sign where couplings compete.", "A coupling's neighbours are the number of such pairs that an atom of its first site has, on average.", "With the same couplings, quantum spins S would have mean-field and Curie–Weiss temperatures (S + 1)/S times as large as these classical ones.", "The values leave out spin–orbit coupling.", "The remaining notes are on the crystal's structure and ground state.", "The magnetic orders were compared without spin–orbit coupling, which is strong on Rh, and can change which is lowest.", "r²SCAN can choose the wrong magnetic order, or give one to a crystal that really has none."], "caution": "The crystal's structure or ground state is in some doubt; see the notes after the results.", "structure": {"cell": {"a": 5.269, "c": 5.772}, "sites": [["Ba", "1a", 0, 0, 0], ["Rh", "1d", "1/3", "2/3", 0.5], ["Sb", "1f", "2/3", "1/3", 0.5], ["O", "6l", 0.0051, 0.3908, 0.3065]], "relaxed_in": "r²SCAN", "starting_structure": "a calculated one from the Alexandria database"}, "values": {"neel_temperature_K": 35, "mean_field_temperature_K": 44, "curie_weiss_temperature_K": 15, "model_keeps_the_order": true, "magnon_bandwidth_meV": 16, "fastest_magnon_speed_km_per_s": 3.7, "mean_spins_with_what_they_induce_μB": {"Rh": 2.0}, "chief_couplings": [{"pair": "Rh–Rh", "distance_Å": 5.27, "neighbours": 6, "spins": "parallel", "J_meV": 1.33}, {"pair": "Rh–Rh", "distance_Å": 7.82, "neighbours": 6, "spins": "opposed", "J_meV": -0.6}, {"pair": "Rh–Rh", "distance_Å": 7.82, "neighbours": 6, "spins": "opposed", "J_meV": -0.05}, {"pair": "Rh–Rh", "distance_Å": 9.13, "neighbours": 6, "spins": "parallel", "J_meV": -0.05}]}, "ground_state": {"method": "r²SCAN", "program": "dft", "energy_above_hull_meV_per_atom": 50, "magnetic_order": "antiferromagnetic"}, "notes_on_the_results": {"notes": ["They are fitted to E = −Σ J e·e over pairs of unit vectors, so a positive J favours parallel spins. There are 5 couplings, out to 9.1 Å, which take in those of longer bonds. Of the couplings, 1 is too small to tell from none, and taken as none. The fit misses the energies by 0.07 meV per spin, where those energies span 8.2 meV per spin.", "All of one atom's couplings add up to: Rh +11.5 meV. In such a sum each counts as positive where it favours this order. In the model, parallel spins lie 3.9 meV per spin above this order, with the structure held.", "In the model this order is stable against every small turn, so no spiral, canting or other order lies lower.", "The remaining notes are on the crystal's structure and ground state.", "Without a U, the gap in r²SCAN of a compound with moments on an open d shell can be several times too narrow."]}, "run_times": {"this_property": ["r²SCAN single point, 2 runs (18 atoms, 75 k-points, spin-polarised): 22 to 24 s each on 4 vCPUs (AMD EPYC).", "r²SCAN single point, 14 runs (spin-polarised): from 14 s (18 atoms, 80 k-points) to 28 s (36 atoms, 36 k-points) on 16 vCPUs (AMD EPYC), summing to 5.3 min.", "UppASD, classical Heisenberg Monte Carlo temperature scan with the model's ground state and spin waves (2 spins and 24 couplings per cell, supercells of some thousands of spins): 14 s on 16 vCPUs (Intel Xeon).", "Together these used 92 vCPU-minutes."]}}